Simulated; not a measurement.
{"formula": "Al4C3", "space_group": "R-3m", "property": "surface energy and band edges", "of": {"face": "(0 1 -1 5)", "termination": "Al, with Al at 0.30 Å and C at 0.96 Å beneath it as cut"}, "method": {"name": "r²SCAN on a slab, with HSE06 for the band edges that are marked so", "program": "dft", "known_error": "In our tests on ten faces, ionisation energies were on average 0.4 eV off in HSE06 and 0.8 in r²SCAN, and up to 1.1 and 1.7 too low (MgO), and seven faces' affinities 0.3 and 0.4 eV off on average, and up to 0.9 and 1.2; the surface energy is untested."}, "notes": ["The band edges are the crystal's own, and leave out the face's states in the gap.", "The cut parts a slightly buckled plane of atoms, and a face that ends in the whole plane can have very different values.", "The cut breaks 18.7 Al–C (1.96 to 2.17 Å) bonds per nm², for the two new faces together.", "The slab is bare and stoichiometric. A learned potential (PET-OMat) chose its cut and starting positions, from which r²SCAN relaxed it, with its middle held. A reconstruction may have been missed.", "The remaining notes are on the crystal's structure and ground state.", "The gap in r²SCAN is typically 20 to 30% too narrow, by our tests."], "caution": "Some of these results are doubtful; see the notes after them.", "values": {"surface_energy_J_per_m2": 2.21, "ionisation_energy_eV": 3.9, "electron_affinity_eV": 2.19, "ionisation_energy_hse06_eV": 4.1, "electron_affinity_hse06_eV": 1.95, "gap_at_face_eV": 0.49, "empty_surface_states_below_conduction_bottom_eV": 1.22, "tensile_surface_stress_averaged_over_directions_N_per_m": -1.5, "outer_atoms_move_out_from_slab_middle_A": {"Al": -0.4}}, "structure": {"cell": {"a": 3.337, "c": 24.948}, "sites": [["Al", "6c", 0, 0, 0.1301], ["Al", "6c", 0, 0, 0.2935], ["C", "3a", 0, 0, 0], ["C", "6c", 0, 0, 0.2168]], "relaxed_in": "r²SCAN", "starting_structure": "a measured one from the Crystallography Open Database", "slab": {"atoms": 49, "thickness_A": 17.5, "surface_cell": {"a": 3.34, "b": 9.75, "gamma": 80.2}}}, "ground_state": {"method": "r²SCAN", "program": "dft", "energy_above_hull_meV_per_atom": 0, "magnetic_order": "none"}, "notes_on_the_results": {"notes": ["The surface stress isn't converged with thickness: a thinner slab gives -1.7 N/m."]}, "run_times": {"this_property": ["The learned potential PET-OMat, first guess at the structure, which DFT may not use (7 atoms): 13 s on 4 vCPUs (AMD EPYC).", "The learned potential PET-OMat, screening and relaxations of candidate slabs, 3 runs (at most 128 atoms): from 34 s (1 face) to 3.6 min (13 faces) on 16 vCPUs (Intel Xeon), summing to 5.0 min.", "r²SCAN relaxation in a fixed cell, 2 runs (25 k-points, cell with vacuum): 5 s (14 atoms, 3 steps) and 11 s (21 atoms, 2 steps) on 4 vCPUs (AMD EPYC).", "r²SCAN relaxation in a fixed cell, 4 runs (cell with vacuum): from 22 s (35 atoms, 10 k-points, 6 steps) to 78 s (42 atoms, 10 k-points, 5 steps) on 16 vCPUs, summing to 2.8 min.", "r²SCAN single point, 7 runs: from 1 s (7 atoms, 108 k-points) to 10 s (28 atoms, 8 k-points, cell with vacuum) on 4 vCPUs (AMD EPYC), summing to 29 s.", "r²SCAN single point, 5 runs (cell with vacuum): from 5 s (28 atoms, 18 k-points) to 20 s (42 atoms, 18 k-points) on 16 vCPUs (AMD EPYC), summing to 51 s.", "r²SCAN single point with band energies, 3 runs: from 1 s (7 atoms, 100 k-points, bands at 1 k-point) to 7 s (21 atoms, 36 k-points, bands at 19 k-points, cell with vacuum) on 4 vCPUs (AMD EPYC), summing to 11 s.", "r²SCAN single point with band energies, 2 runs (cell with vacuum): 26 s (49 atoms, 27 k-points, bands at 29 k-points) and 41 s (42 atoms, 18 k-points, bands at 38 k-points) on 16 vCPUs (AMD EPYC).", "HSE06 single point with band energies (7 atoms, 121 k-points, bands at 3 k-points): 25 s on 16 vCPUs (AMD EPYC).", "HSE06 single point, 3 runs (cell with vacuum): from 9 s (14 atoms, 16 k-points) to 4.5 min (35 atoms, 10 k-points) on 16 vCPUs (AMD EPYC), summing to 6.9 min.", "Together these used 4.6 vCPU-hours.", "These runs were for 3 cuts of its faces together."]}}